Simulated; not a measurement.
{"material": "amorphous Si₃₅In₁₂Te₅₃", "nominal_atomic_percent": {"In": 12.0, "Si": 35.0, "Te": 53.0}, "how_its_cells_were_made": "A learned potential (a NEP) cooled 6 melts of about 100 atoms (starting temperature 1200 K) at 0.7 K/ps, under 0.3 GPa, and another, PET-MAD, annealed them. VASP, in r²SCAN+rVV10 without spin, then relaxed each glass's atoms and volume at 0 K. The melts were cooled under a load, which was chosen to bring six trial glasses near their measured densities. So fast a quench leaves more disorder than a real glass has, and the composition may really crystallise or unmix.", "cell": "Number 4 of 6. One cell's values scatter about the glass's.", "atoms_in_the_cell": {"In": 12, "Si": 35, "Te": 53}, "structure": {"method": "A learned potential's quench, last relaxed in r²SCAN+rVV10 by our DFT code.", "cubic_cell_side_angstrom": 14.828, "positions_angstrom": {"In": [[5.87, 12.38, 13.0], [2.34, 11.28, 5.47], [13.49, 5.6, 3.76], [14.26, 0.22, 12.4], [10.38, 3.14, 14.69], [10.42, 7.68, 5.32], [14.55, 6.16, 9.66], [3.75, 14.58, 13.23], [3.09, 3.38, 7.09], [2.17, 3.26, 14.81], [4.41, 3.66, 11.39], [7.03, 4.04, 7.86]], "Si": [[7.84, 3.67, 0.23], [0.18, 0.42, 2.12], [10.0, 4.81, 3.28], [6.07, 12.11, 5.21], [12.53, 1.17, 8.45], [3.98, 9.88, 1.38], [10.98, 10.82, 7.63], [4.7, 10.2, 4.94], [0.5, 11.36, 0.89], [7.81, 12.62, 3.59], [3.11, 7.33, 13.59], [13.41, 13.91, 3.17], [8.97, 9.75, 8.07], [6.03, 0.77, 5.18], [8.04, 5.07, 11.43], [0.44, 0.76, 5.86], [10.14, 12.52, 4.02], [4.5, 12.58, 8.89], [11.24, 2.81, 10.83], [11.92, 10.53, 11.27], [7.35, 11.46, 1.61], [0.51, 9.13, 12.18], [1.67, 9.45, 1.68], [12.99, 11.11, 13.27], [14.37, 7.7, 13.71], [6.38, 12.74, 7.44], [10.37, 4.97, 11.15], [11.32, 12.05, 9.62], [13.23, 12.07, 1.77], [7.66, 11.47, 8.96], [1.34, 7.48, 0.36], [0.5, 11.17, 13.32], [9.35, 8.11, 9.71], [5.22, 8.88, 3.04], [2.82, 7.25, 5.06]], "Te": [[0.93, 8.86, 4.09], [1.08, 5.4, 1.7], [2.12, 11.91, 8.25], [10.07, 4.9, 5.8], [11.81, 3.31, 2.27], [1.41, 1.89, 3.81], [5.21, 3.15, 5.2], [12.21, 13.15, 14.53], [1.85, 13.5, 1.31], [10.8, 7.1, 2.56], [13.28, 13.68, 9.33], [12.51, 9.05, 6.7], [9.1, 13.09, 10.32], [4.38, 5.19, 13.86], [6.02, 1.94, 14.4], [4.21, 13.89, 4.92], [10.65, 12.98, 6.42], [14.62, 13.13, 5.34], [2.14, 2.23, 12.14], [4.9, 12.21, 1.55], [13.67, 2.8, 10.05], [13.85, 5.4, 12.83], [10.98, 5.79, 13.51], [14.33, 1.94, 0.3], [10.14, 1.86, 8.77], [11.16, 6.36, 9.21], [4.16, 8.51, 6.81], [7.12, 6.9, 9.91], [1.92, 0.95, 7.87], [1.37, 5.43, 5.97], [13.91, 9.42, 10.11], [4.62, 9.33, 13.85], [5.59, 10.54, 10.09], [7.86, 6.0, 13.82], [4.62, 14.66, 10.24], [8.04, 9.06, 5.86], [7.56, 8.96, 2.14], [13.03, 1.89, 6.1], [9.81, 9.25, 11.9], [8.56, 12.11, 14.42], [7.25, 0.28, 7.3], [7.58, 4.32, 2.65], [4.09, 5.13, 9.05], [1.74, 12.74, 11.88], [11.01, 14.74, 3.15], [7.43, 0.29, 3.07], [12.51, 9.06, 14.75], [7.14, 2.75, 11.15], [2.38, 7.77, 11.18], [10.83, 1.23, 12.71], [4.46, 6.5, 3.29], [4.11, 1.93, 1.59], [11.5, 10.64, 2.97]]}}, "density": {"method": "The volume that VASP's r²SCAN+rVV10 gave after the learned potential's quench.", "known_error": "It was about 4% under the measured density in 32 chalcogenide glasses and films.", "g_per_cm3": 4.65}, "thermal_conductivity": {"method": "Calculated by the harmonic theory of Allen and Feldman, in r²SCAN+rVV10 without spin, by our plane-wave PAW DFT code. That relaxed the cell's atoms again at its volume, to 0.003 eV/Å, and found its force constants by perturbation theory, at 300 eV and Γ. They were interpolated to 4×4×4 wavevectors. The long-ranged forces of the Born charges are left out in this cell, where the filled and empty levels at that k-point, which may be a defect's, lie within 0.5 eV, and the levels there are smeared by 0.05 eV. A mode's diffusivity sums its couplings to the others by the heat flux, and we gave that sum's delta function a Gaussian's standard deviation of 0.35 meV, which is four spacings of the lower half of the modes. The modes have Bose–Einstein statistics, and the structure is frozen at every temperature. Anharmonicity, the long free paths of sound waves, any electrons' heat and a film's interfaces are left out.", "known_error": "It usually reads low, and it failed its check on changes. For about 35 chalcogenide glasses and films at room temperature, it gave a median of about 0.75 of the measured value, and 0.6 to 1.15 for eight in ten. Most bulk selenides read about 0.7, as did Ge₂Sb₂Te₅, the best-measured film, while one laboratory's films and two Te-rich glasses mostly read high. It followed the changes among bulk Ge–Ga–Se glasses, but among like tellurides it did worse than assuming none. Other temperatures are unchecked, and many such glasses soften or crystallise below 600 K.", "at_300_k_w_per_m_k": 0.132, "along_x_y_and_z_at_300_k_w_per_m_k": [0.139, 0.126, 0.132], "by_temperature_w_per_m_k": {"100 K": 0.12, "150 K": 0.127, "200 K": 0.13, "250 K": 0.131, "300 K": 0.132, "400 K": 0.134, "500 K": 0.134, "600 K": 0.134}}, "run_times": ["r²SCAN+rVV10 relaxation, perturbation theory and Allen–Feldman sums in our DFT code (100 atoms): 1,021 s on 16 vCPUs (AMD EPYC)."]}